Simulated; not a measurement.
{"formula": "Pu(HF2)F3", "space_group": "C2/c", "property": "effective masses", "method": {"name": "r²SCAN+rVV10 without spin–orbit coupling or phonons, as the bare bands' conductivity masses, averaged over each edge's carriers at 300 K", "program": "The DFT code and BoltzTraP2 26.3.1"}, "notes": ["A carrier's mass is the harmonic mean over directions.", "The distance to the next band is the least at one k-point, among the states within 0.1 eV of the edge.", "The moments are held in their order, which a real crystal may have lost at 300 K. Another order, even of nearly the same energy, can halve or double a heavy mass.", "Values are capped at 50 mₑ. A heavier mass is only rough, and the interpolation's noise can make it far too light.", "In reality an actinide's 5f bands are much changed by spin–orbit coupling and by correlation, which are left out, so the figures for any edge that is made of them are only a rough guide.", "Coordinates of k are in the reciprocal axes of the conventional cell.", "The remaining notes are on the crystal's structure and ground state.", "A partly filled 5f shell has several states in r²SCAN, and a calculation can end in one that is up to 0.1 eV per atom above the lowest, with another gap and another ranking of the magnetic orders.", "r²SCAN puts the filled 5f levels of plutonium too high and the empty ones too low, so the real gap may be much wider than r²SCAN's, as it was by 1.5 to 2 eV in our tests of three dioxides.", "r²SCAN+rVV10 can choose the wrong magnetic order, or give one to a crystal that really has none."], "caution": "Some of these results are doubtful; see the notes after them.", "values": {"electron_mass_mₑ": "over 50", "electron_masses_by_direction_mₑ": {"at 8° from the normal to the bc plane": "over 50", "along b": "over 50", "at 8° from c": "over 50"}, "electron_mass_within_layers_mₑ": "over 50", "electron_density_of_states_mass_mₑ": 38, "effective_density_of_conduction_states_at_300_K_per_cm3": 5.9e+21, "conduction_bottom_at": "zone-boundary point k = (0.5, 0.5, 0)", "distance_to_the_next_conduction_band_of_its_spin_eV": 0.33, "hole_mass_mₑ": 29, "hole_masses_by_direction_mₑ": {"along b": 14, "along a": 34, "normal to the ab plane": "over 50"}, "hole_mass_within_layers_mₑ": "over 50", "hole_density_of_states_mass_mₑ": 18, "effective_density_of_valence_states_at_300_K_per_cm3": 1.9e+21, "valence_top_at": "Γ", "distance_to_the_next_valence_band_of_its_spin_eV": 0.2}, "structure": {"cell": {"a": 7.234, "b": 6.722, "c": 8.554, "beta": 111.32}, "sites": [["Pu", "4c", 0.25, 0.25, 0], ["H", "4e", 0, 0.1626, 0.25], ["F", "4e", 0, 0.7617, 0.25], ["F", "8f", 0.0851, 0.1522, 0.1623], ["F", "8f", 0.1856, 0.4552, 0.5068]], "relaxed_in": "r²SCAN+rVV10", "starting_structure": "a calculated one from the Alexandria database"}, "ground_state": {"method": "r²SCAN+rVV10", "program": "dft", "energy_above_hull_meV_per_atom": 145, "magnetic_order": "antiferromagnetic"}, "notes_on_the_results": {"notes": ["Electrons, whose edge lies at the zone-boundary point k = (0.5, 0.5, 0): 380 mₑ at 8° from the normal to the bc plane, 630 along b and 870 at 8° from c, with a harmonic mean of 560. Within the layers the mass runs from 380 mₑ at 8° from the normal to the bc plane to 870 at 8° from c, with a harmonic mean of 530. Their density-of-states mass, with all bands and valleys, is 38.0 mₑ. At the edge's own wavevector, the next band of its spin lies 0.39 eV higher. Among the states within 0.1 eV of the edge, that vertical distance falls to about 0.33 eV.", "Holes, whose edge lies at Γ: 13.8 mₑ along b, 34.4 along a and 6100 normal to the ab plane, with a harmonic mean of 29.5. Within the layers the mass runs from 34.4 mₑ along a to 6100 normal to the ab plane, with a harmonic mean of 68, or 40.8 with the heavier counted as 50. Their density-of-states mass, with all bands and valleys, is 18.2 mₑ. At the edge's own wavevector, the next band of its spin lies 0.24 eV lower. Among the states within 0.1 eV of the edge, that vertical distance falls to about 0.20 eV.", "HSE06 puts the valence top at zone-boundary point k = (0.5, 0.5, −0.5), so the holes' masses may differ from these.", "The gap of these bands, 1.48 eV, is well under HSE06's, 3.92, so their edges may be other states than the real ones, or have other shapes.", "The remaining notes are on the crystal's structure and ground state.", "Started from a learned potential's guess instead, DFT relaxes the crystal into another form, with space group C2/m and 10.84 Å³ per atom, which is 80 meV per atom lower, and which the energy above the hull doesn't count.", "The ground state's moments on plutonium are the spins alone, without the orbital moments that spin–orbit coupling brings. The real moments on plutonium, and their order, may be quite different, or they may vanish."], "on_the_method": {"known_error": "We have no test on magnets or on bands as narrow as its electrons' and holes', whose masses depend strongly on the functional, and whose real carriers often hop as small polarons."}}, "run_times": {"this_property": ["r²SCAN+rVV10 single point with band energies, 4 runs (14 atoms, 243 k-points, spin-polarised): from 1.8 min (bands at 40 k-points) to 2.5 min (bands at 320 k-points) on 16 vCPUs (Intel Xeon), summing to 8.5 min.", "BoltzTraP2, band interpolation and Boltzmann transport (14 atoms, 10 bands, 152 irreducible k-points): 5 s on 4 vCPUs (AMD EPYC).", "Together these used 2.3 vCPU-hours."]}}